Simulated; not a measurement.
{"formula": "PbF4", "space_group": "I4/mmm", "property": "dielectric response", "method": {"name": "r²SCAN perturbation theory for the field, and r²SCAN+rVV10 finite displacements for the vibrations, at 0 K", "program": "dft", "known_error": "In our tests of r²SCAN on salts of Pb or Bi, without spin–orbit coupling, the static permittivity was typically 17% from the measured one and up to 68% (12 crystals), and no electronic permittivity under 10 was compared with a measurement."}, "notes": ["The indices and the reflectance, at normal incidence, hold well below the gap and above the vibrations, and the polarisability is by Clausius and Mossotti's relation. A single permittivity is a mean over directions, and the single index and the reflectance follow from the mean electronic permittivity. The principal indices are listed lowest first, and the birefringence is their spread.", "Tensors have x along a and y in the plane of a and b, and a Born tensor is that of the atom at its site's listed position, with a row for each direction of the field. An element's sites are numbered in the structure's order.", "The listed frequencies are harmonic, at Γ and transverse, with each degenerate set given once. Stability away from Γ wasn't calculated.", "The remaining notes are on the crystal's structure and ground state.", "A real form can lie above another if it is made at high pressure or temperature. DFT can also misrank two forms, as r²SCAN puts rutile above anatase, and hcp Co above bcc.", "The gap of a halide in r²SCAN+rVV10 is typically 25 to 35% too narrow, by our tests."], "values": {"static_permittivity": 10.4, "electronic_permittivity": 2.84, "ionic_permittivity": 7.61, "refractive_index": 1.68, "principal_refractive_indices": [1.672, 1.69, 1.69], "birefringence": 0.017, "reflectance_below_the_gap": 0.065, "electronic_polarisability_Å3_per_formula_unit": 6.4, "static_permittivity_tensor": [[13.2, 0, 0], [0, 13.2, 0], [0, 0, 4.93]], "electronic_permittivity_tensor": [[2.85, 0, 0], [0, 2.85, 0], [0, 0, 2.8]], "born_charges_e": [{"site": "Pb", "mean": 4.19, "tensor": [[4.57, 0, 0], [0, 4.57, 0], [0, 0, 3.42]]}, {"site": "F1", "mean": -1.3, "tensor": [[-0.65, 0, 0], [0, -2.58, 0], [0, 0, -0.65]]}, {"site": "F2", "mean": -0.8, "tensor": [[-0.67, 0, 0], [0, -0.67, 0], [0, 0, -1.06]]}], "infrared_active_frequencies_cm-1": [107, 149, 160, 477, 603], "permittivity_that_each_adds": [6.15, 0.0, 0.61, 0.75, 0.1], "other_optical_frequencies_cm-1": [152, 178, 536], "highest_polar_longitudinal_frequency_cm-1": 635}, "structure": {"cell": {"a": 4.276, "c": 7.72}, "sites": [["Pb", "2a", 0, 0, 0], ["F", "4c", 0, 0.5, 0], ["F", "4e", 0, 0, 0.2555]], "relaxed_in": "r²SCAN+rVV10", "starting_structure": "a measured one from the Crystallography Open Database"}, "ground_state": {"method": "r²SCAN+rVV10", "program": "dft", "energy_above_hull_meV_per_atom": 33, "magnetic_order": "none"}, "notes_on_the_results": {"notes": ["Of the 7.61 that the ions add to the mean permittivity, 6.15 comes from the vibration at 107 cm⁻¹ (kinetic energy 78% F and 22% Pb), 0.75 from that at 477 cm⁻¹ (95% F) and 0.61 from that at 160 cm⁻¹ (87% F and 13% Pb). The polar vibrations' mean frequency, weighted by what each adds and taken over inverse squares, is 116 cm⁻¹.", "The lowest optical vibration's kinetic energy is 78% F and 22% Pb, and the highest one's 87% F and 13% Pb.", "The structure's symmetry forbids piezoelectricity.", "The remaining notes are on the crystal's structure and ground state.", "The crystal lies 33 meV per atom above another structure of this formula, one from OQMD in space group I4_1/amd."]}, "run_times": {"this_property": ["r²SCAN+rVV10 finite-difference Γ-point phonons with their ground state (5 atoms, 200 k-points): 14 s on 16 vCPUs (Intel Xeon).", "r²SCAN DFPT permittivity and Born charges with their ground state (5 atoms, 200 k-points, further k-points of its own for the field's response): 17 s on 4 vCPUs (AMD EPYC).", "Together these used 4.9 vCPU-minutes."]}}